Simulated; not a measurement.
{"formula": "Rb2KUO4", "space_group": "C2/m", "property": "effective masses", "method": {"name": "r²SCAN+U without spin–orbit coupling or phonons, as the bare bands' conductivity masses, averaged over each edge's carriers at 300 K", "program": "The DFT code and BoltzTraP2 26.3.1"}, "notes": ["A carrier's mass is the harmonic mean over directions.", "The distance to the next band is the least at one k-point, among the states within 0.1 eV of the edge.", "The masses are averaged over magnetic domains.", "The moments are held in their order, which a real crystal may have lost at 300 K. Another order, even of nearly the same energy, can halve or double a heavy mass.", "Values are capped at 50 mₑ. A heavier mass is only rough, and the interpolation's noise can make it far too light.", "These masses can depend strongly on the U, and with the same U two codes differed by a quarter in one of our tests. Real carriers in such a crystal may hop as small polarons, which are left out.", "In reality an actinide's 5f bands are much changed by spin–orbit coupling and by correlation, which are left out, so the figures for any edge that is made of them are only a rough guide.", "The remaining notes are on the crystal's structure and ground state.", "The ground state's moments on uranium are the spins alone, without the orbital moments that spin–orbit coupling brings. The real moments on uranium, and their order, may be quite different, or they may vanish.", "In our tests on UO₂, CeO₂ and CeF₃, the gap in r²SCAN+U was about 1 to 3 eV too narrow (against the measured gaps in Chen and Kaltsoyannis, J. Phys. Chem. C 126, 11426, 2022; Lukens et al., Chemical Science, 2023; and Itoh et al., Journal of Luminescence, 2009).", "With spin–orbit coupling a gap in r²SCAN+U is usually too narrow, so it needn't be nearer the real one than the gap without.", "r²SCAN+U can choose the wrong magnetic order, or give one to a crystal that really has none."], "caution": "Some of these results are doubtful; see the notes after them.", "values": {"electron_mass_mₑ": 16, "electron_masses_by_direction_mₑ": {"along b": 5.2, "at 5° from a": "over 50", "at 5° from the normal to the ab plane": "over 50"}, "electron_density_of_states_mass_mₑ": 20, "effective_density_of_conduction_states_at_300_K_per_cm3": 2.3e+21, "distance_to_the_next_conduction_band_of_its_spin_eV": 0.11, "hole_mass_mₑ": "over 50", "hole_masses_by_direction_mₑ": {"along b": "over 50", "at 11° from the normal to the ab plane": "over 50", "at 11° from a": "over 50"}, "hole_density_of_states_mass_mₑ": 33, "effective_density_of_valence_states_at_300_K_per_cm3": 4.7e+21, "distance_to_the_next_valence_band_of_its_spin_eV": 1.14}, "structure": {"cell": {"a": 12.884, "b": 3.599, "c": 6.591, "beta": 103.33}, "sites": [["Rb", "4i", 0.262, 0, 0.7616], ["K", "2a", 0, 0, 0], ["U", "2d", 0, 0.5, 0.5], ["O", "4i", 0.0906, 0, 0.4125], ["O", "4i", 0.4026, 0, 0.2103]], "relaxed_in": "r²SCAN+U (U = 1 eV on uranium)", "starting_structure": "a calculated one from the Alexandria database"}, "ground_state": {"method": "r²SCAN+U", "program": "dft", "energy_above_hull_meV_per_atom": 0, "magnetic_order": "antiferromagnetic"}, "notes_on_the_results": {"notes": ["Electrons: 5.22 mₑ along b, 1600 at 5° from a and 4200 at 5° from the normal to the ab plane, with a harmonic mean of 15.6. Their density-of-states mass, with all bands and valleys, is 20.2 mₑ. At the edge's own wavevector, the next band of its spin lies 0.13 eV higher. Among the states within 0.1 eV of the edge, that vertical distance falls to about 0.11 eV.", "Holes: 380 mₑ along b, 400 at 11° from the normal to the ab plane and 1600 at 11° from a, with a harmonic mean of 520. Their density-of-states mass, with all bands and valleys, is 32.7 mₑ. At the edge's own wavevector, the next band of its spin lies 1.22 eV lower. Among the states within 0.1 eV of the edge, that vertical distance falls to about 1.14 eV.", "The magnetic cell is twice as large as the crystal's primitive cell. That folds the bands, so the next band can be the same one, brought from another wavevector."], "on_the_method": {"known_error": "We have no test on magnets or on bands as narrow as its electrons' and holes', whose masses depend strongly on the functional and the U, and whose real carriers often hop as small polarons."}}, "run_times": {"this_property": ["r²SCAN+U single point with band energies, 4 runs (16 atoms, 144 k-points, spin-polarised): from 57 s (bands at 91 k-points) to 2.2 min (bands at 303 k-points) on 16 vCPUs (Intel Xeon), summing to 7.0 min.", "BoltzTraP2, band interpolation and Boltzmann transport (16 atoms, 8 bands, 354 irreducible k-points): 3 s on 4 vCPUs (AMD EPYC).", "Together these used 1.9 vCPU-hours."]}}